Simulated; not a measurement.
{"formula": "Y3AlO6", "space_group": "R-3", "property": "surface energy and band edges", "of": {"face": "(2 1 -3 4)", "termination": "Y2O3, with YO3 at 0.23 Å beneath it as cut"}, "method": {"name": "r²SCAN on a slab, with HSE06 for the band edges that are marked so", "program": "dft", "known_error": "In our tests on ten faces, ionisation energies were on average 0.4 eV off in HSE06 and 0.8 in r²SCAN, and up to 1.1 and 1.7 too low (MgO), and seven faces' affinities 0.3 and 0.4 eV off on average, and up to 0.9 and 1.2; the surface energy is untested."}, "notes": ["The band edges are the crystal's own, and leave out the face's states in the gap.", "The cut breaks 12.2 Y–O (2.21 to 2.33 Å) and 3.1 Al–O (1.94 to 1.98 Å) bonds per nm², for the two new faces together.", "The slab is bare and stoichiometric. A learned potential (PET-OMat) chose its cut and starting positions, from which r²SCAN relaxed it, with its middle held. A reconstruction may have been missed.", "The remaining notes are on the crystal's structure and ground state.", "The gap in r²SCAN is typically 20 to 30% too narrow, by our tests."], "values": {"surface_energy_J_per_m2": 1.34, "ionisation_energy_eV": 5.38, "electron_affinity_eV": 0.11, "ionisation_energy_hse06_eV": 6.09, "electron_affinity_hse06_eV": -0.28, "gap_at_face_eV": 3.06, "filled_surface_states_above_valence_top_eV": 0.76, "empty_surface_states_below_conduction_bottom_eV": 1.45, "tensile_surface_stress_averaged_over_directions_N_per_m": 0.2, "outer_atoms_move_out_from_slab_middle_A": {"O": -0.1, "Y": -0.3}}, "structure": {"cell": {"a": 9.245, "c": 10.576}, "sites": [["Y", "18f", 0.042, 0.2681, 0.2023], ["Al", "3a", 0, 0, 0], ["Al", "3b", 0, 0, 0.5], ["O", "18f", 0.0273, 0.1809, 0.8911], ["O", "18f", 0.0284, 0.1955, 0.4033]], "relaxed_in": "r²SCAN", "starting_structure": "a calculated one from the Materials Project", "slab": {"atoms": 180, "thickness_A": 17.9, "surface_cell": {"a": 6.4, "b": 20.5, "gamma": 88.4}}}, "ground_state": {"method": "r²SCAN", "program": "dft", "energy_above_hull_meV_per_atom": 59, "magnetic_order": "none"}, "notes_on_the_results": {"notes": ["The remaining notes are on the crystal's structure and ground state.", "Another structure of this formula, one from the Materials Project in space group Cmc2_1, lies 43 meV per atom below the crystal."]}, "run_times": {"this_property": ["The learned potential PET-OMat, first guess at the structure, which DFT may not use (20 atoms): 11 s on 4 vCPUs (AMD EPYC).", "The learned potential PET-OMat, screening and relaxations of candidate slabs, 5 runs: from 95 s (at most 128 atoms, 1 face) to 15 min (at most 128 atoms, 14 faces) on 16 vCPUs (AMD EPYC), summing to 33 min.", "r²SCAN single point, 17 runs: from 8 s (40 atoms, 36 k-points) to 5.2 min (120 atoms, 36 k-points, cell with vacuum) on 16 vCPUs (AMD EPYC), summing to 24 min.", "r²SCAN single point, 2 runs (20 atoms): 15 s (52 k-points) and 17 s (72 k-points) on 4 vCPUs (AMD EPYC).", "r²SCAN single point (200 atoms, 35 k-points, cell with vacuum): 9.9 min on 32 vCPUs (AMD EPYC).", "r²SCAN relaxation in a fixed cell, 6 runs (cell with vacuum): from 41 s (120 atoms, 3 k-points, 6 steps) to 2.8 min (200 atoms, 4 k-points, 8 steps) on 16 vCPUs (AMD EPYC), summing to 8.8 min.", "r²SCAN single point with band energies, 3 runs (cell with vacuum): from 2.2 min (180 atoms, 4 k-points, bands at 11 k-points) to 7.2 min (200 atoms, 6 k-points, bands at 17 k-points) on 16 vCPUs (AMD EPYC), summing to 12 min.", "r²SCAN single point with band energies, 2 runs (20 atoms, bands at 1 k-point): 6 s (3×3×3 k-mesh) and 8 s (32 k-points) on 4 vCPUs (AMD EPYC).", "HSE06 single point with band energies, 2 runs (20 atoms, 3×3×3 k-mesh): 14 s (bands at 1 k-point) and 18 s (bands at 2 k-points) on 16 vCPUs (AMD EPYC).", "HSE06 single point, 3 runs (cell with vacuum): from 99 s (120 atoms, 2 k-points) to 1.9 min (80 atoms, 4 k-points) on 16 vCPUs (AMD EPYC), summing to 5.4 min.", "Together these used 28 vCPU-hours.", "These runs were for 4 cuts of its faces together."]}}